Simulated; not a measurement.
{"formula": "NaH3Se2O6", "space_group": "P2_1/c", "property": "the gap in a hybrid whose share of exact exchange follows the crystal's screening", "method": {"name": "a dielectric-dependent hybrid, starting from the crystal as relaxed in r²SCAN", "program": "dft", "run_in": "DD-r²SCANH with spin–orbit coupling", "in_general": "DD-r²SCANH is r²SCAN with a share 1/ε∞ of exact exchange at every range. Elements beyond Ni bring spin–orbit coupling, except beside some lanthanides. Zero-point motion, narrowing wide gaps by up to 1 eV, is omitted. Allowing for both, over 39 solids (Riemelmoser et al., 2026, Nat. Commun. 17, 8323) its mean error was 0.1 eV for gaps under 4.5 eV and 0.4 above. HSE06 rivals it only below 2 eV. The DFT code gives the permittivity and the levels, and our own scripts find the band edges among them.", "caveats": ["This hybrid has no fitted number, but its authors chose r²SCAN as its base by agreement with measured band gaps, and this crystal may have been among those compared.", "In the real crystal, each H lies in one of two places at random. Here a third of them lie midway between those places, and the rest in one of them."]}, "notes": ["The DFT code calculated the crystal as relaxed in r²SCAN, with no atom moved, in the dielectric-dependent hybrid DD-r²SCANH, which here is r²SCAN with 35.9% exact exchange at every range."], "values": {"band_gap_by_DD-r²SCANH_in_eV": 7.73, "excess_of_the_least_direct_gap_over_the_band_gap_by_DD-r²SCANH_in_eV": 0.17, "electronic_permittivity_by_r²SCAN": 2.79}, "structure": {"cell": {"a": 5.804, "b": 4.853, "c": 11.564, "beta": 118.19}, "sites": [["Na", "2a", 0, 0, 0], ["H", "2b", 0.5, 0, 0], ["H", "4e", 0.2774, 0.0424, 0.6653], ["Se", "4e", 0.3274, 0.6195, 0.832], ["O", "4e", 0.1463, 0.7089, 0.1936], ["O", "4e", 0.332, 0.6741, 0.4531], ["O", "4e", 0.3519, 0.2099, 0.6415]], "relaxed_in": "r²SCAN", "starting_structure": "a calculated one from the Materials Cloud three-dimensional crystals database, as copied in the data set Massive Atomic Diversity"}, "notes_on_the_results": {"notes": ["That share is the inverse of the electronic permittivity, which by perturbation theory in r²SCAN is 2.79, the mean of the principal values 2.69, 2.75 and 2.92.", "Band gap in DD-r²SCANH, with spin–orbit coupling: 7.73 eV, indirect, from the zone-boundary point k = (0, 0.5, 0.5) to a point near k = (0.5, 0.2, 0). The least direct gap is 7.90 eV, at a point near k = (0.5, 0.24, 0). Without the coupling the band gap is 7.74 eV. Here k is in the reciprocal axes of the conventional cell."]}, "run_times": {"this_calculation": ["r²SCAN DFPT permittivity and Born charges with their ground state (24 atoms, 36 k-points, further k-points of its own for the field's response): 28 s on 16 vCPUs (Intel Xeon).", "r²SCAN-based global hybrid single point with band energies (24 atoms, 16 k-points, bands at 6 k-points): 50 s on 16 vCPUs (AMD EPYC).", "r²SCAN+SOC single point with band energies (24 atoms, 24 k-points, with a search for the band edges over many further k-points): 9 s on 16 vCPUs (AMD EPYC).", "r²SCAN-based global hybrid+SOC single point with band energies (24 atoms, 16 k-points, bands at 3 k-points): 5.2 min on 32 vCPUs (Intel Xeon).", "Together these used 3.2 vCPU-hours."]}}